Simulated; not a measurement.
{"property": "capture of carriers at a defect's level", "host": "wurtzite AlN", "formula": "AlN", "space_group": "P6_3mc", "defect": "Tc on a site of Al", "symbol": "Tc_Al", "level": "(+1/0)", "series": ["Capture at the levels of Tc_Al in wurtzite AlN", "Capture at the (+1/0) level of Tc_Al in wurtzite AlN, alone and with a neighbouring defect", "Capture at the (+1/0) level of defects on a site of Al in wurtzite AlN", "Capture at the (+1/0) level of Tc on a cation's site, in several hosts"], "method": "Every value is calculated by DFT, and not measured, in our plane-wave PAW DFT code. Each is under its method's name: the screened hybrid HSE06; DD-r²SCAN, which is r²SCAN with a share of 1/ε∞ = 0.236 of unscreened exact exchange; the middle-range hybrid HISS; or plain r²SCAN, whose gap is too narrow. The cell has 160 sites, on r²SCAN's lattice, with one mean-value k-point and smooth cutoffs centred on 480 eV (HSE06 and HISS) and 510 eV (DD-r²SCAN and r²SCAN). Each charge's start came from a search of many sites, shapes and spins in r²SCAN and HSE06. HSE06 relaxed those starts. To find two states that a downhill path joins, one charge's structure is then given the other charge and relaxed. Each method relaxed both states at those spins, and followed each along the line through the minima, with closed shells kept unpolarised. Lower electronic states were searched for at both minima's structures, and not at the other points. The points take a looser SCF tolerance than the default, which moved a test's energy by under 0.2 meV. Where the carrier leaves its orbital on the defect, the difference of the two curves is extended as a straight line. Levels have Kumagai and Oba's correction (Phys. Rev. B 89, 195205), and count from that method's own band edges. The ions beyond the cell are added, as a second vibration that a point charge displaces, to the relaxation energies, Huang–Rhys factors, light, barriers and cross-sections. Cross-sections follow Alkauskas, Yan and Van de Walle (Phys. Rev. B 90, 075202), on each method's anharmonic curves. All take HSE06's electron–phonon coupling with the bands within 26 meV of the edge, uncorrected for the cell's charge, and a point charge's Sommerfeld factor at HSE06's harmonic mean mass. That analysis is by our own code. There is no spin–orbit coupling, dispersion term, vibrational entropy or narrowing of the gap by vibrations.", "lab_check": {"result": "This kind missed most of the marks that were set before it was compared with measurements. Only its levels passed. The figures are HSE06's, mostly for Si, Ge and GaN, and no gate oxide or silicon nitride was checked.", "levels": "Passed in HSE06 and DD-r²SCAN, and missed in the other two. 55 of 57 were found, and missed by 0.13 eV on average (10% of the gap), and by up to 0.67. DD-r²SCAN's missed by 0.13, HISS's by 0.18 and r²SCAN's by 0.28. Differences within a host missed by 0.14 eV, which is 90% of their mean size, though those over 0.2 eV had the right sign in 93% of pairs. The only three in oxides (Ga₂O₃ and ZnO) were all about 0.4 eV too shallow (34 to 71% of their depth). HSE06's gaps of GaN and AlN are 8% too narrow, and the other hybrids' 5 to 16% too wide. Oxides' gaps may be further off.", "relaxation_energies": "Missed. 20 were too large by 0.17 eV on average (53% of the measured mean), as an offset and not a factor, and the other hybrids' were larger still. In GaN about 0.07 eV of that comes from how the measured ones are defined. Changes within a host were good to 28%, and those over 0.1 eV had the right sign in 96% of pairs. Ten phonon energies were 37% too low, largely as they leave out the ions beyond the cell.", "light": "Missed. All 16 energies were too low, by 0.45 eV on average (17%; DD-r²SCAN's missed by 12% and HISS's by 11%) and by up to 1.3 in ZnO, though changes over 0.2 eV within a host all had the right sign. Ten widths in GaN were within 11% on average, but their order was unreliable.", "cross_sections": "Missed badly. 30 of 44 got a value. The 16 that release under three times their relaxation energy were off by a median factor of 10, and by up to 10⁵. The other 14 were off by a median factor of about 6,000, and by up to 10¹⁰ or more, nearly all too low, as were all 7 at attractive centres.", "barriers": "Missed. The cross-sections' own had a value for only 11, which missed by 0.02 eV on average, or as much as their size. Of the 16 classical barriers on the curves, 8 were under 0.1 eV, and the rest were 0.12 to 2.3 eV. So a high barrier or a small cross-section here doesn't show that the real capture is slow."}, "known_error": "A random sample, of 69 levels of 25 defects, was repeated in HSE06 in a cell about twice as large, at one k-point. In gaps over 2 eV the levels moved by 0.3% of the gap on average, the relaxation energies by 1.5% of their mean and the barriers by 5% of theirs. In narrower gaps those were 1.3%, 7% and 27%, the last mostly in a few cases. Cross-sections typically moved under twofold, but at worst by over 10⁵ (in Ge). By the later, fuller set of those repeats, about one in nine distances between the minima, and one in seven Huang–Rhys factors, moved by 10% or more. Searching 26 crossings in all coordinates changed their barriers by about 20% of their mean, and lowered 5 by over 0.1 eV. In a small cell, VASP's HSE06 repeated 172 sums of the two relaxation energies to 0.3% of their mean in the wider gaps, and to 0.5% in the narrower. In one more it ended in another electronic state, and was 55% higher. A barrier that rests on an extended curve is rough. Searching 47 defects again, with three times the random moves, found a state that was over 0.1 eV lower at 5 of their 154 stable charges (3%), all in oxides.", "definitions": "Q is the mass-weighted distance along the straight line from the higher charge's minimum (x = 0) to the lower's (x = 1). A charge's relaxation energy is its energy at the other's structure above its own minimum. Its phonon energy is from the cell's curvature along Q about that minimum, and its Huang–Rhys factor counts the phonons in its relaxation. A barrier on the curves is the least classical energy at which the two states meet, with the carrier at its band's edge. Tunnelling or a crossing off the line can make a real activation energy far lower, and a repulsive centre's field adds to it. Marcus's is (released − λ)²/4λ, for the mean relaxation energy λ, where the two are within twofold. A capture is inverted if it releases more than the final charge's relaxation energy. Light's energies are vertical ones, between the level and that band's edge. They're given where they lie in the gap and both charges keep the carrier on the defect, and don't show that it glows. A width is at half height, for a Gaussian. It takes one vibration along the line for all those in the cell, and so is narrower than they would give wherever soft and stiff ones both take part. A cross-section is for direct capture by many phonons alone, into one final structure, and is the coefficient over √(3kT/m), with the density-of-states mass. It leaves out capture through excited or hydrogen-like states, other vibrations, Auger capture and light, so a real one can be far larger. The carrier is taken to be in its band, though many oxides trap holes by themselves. A host's atom between the sites, with an empty site beside it, has sometimes just swung aside by about 1 Å, with its bonds whole. A small v is a vacancy.", "band_gap_eV": {"HSE06": 5.59, "DD-r²SCAN": 6.65, "HISS": 6.62, "r²SCAN": 4.91}, "level_above_valence_band_eV": {"HSE06": 2.84, "DD-r²SCAN": 3.36, "HISS": 3.2, "r²SCAN": 2.41}, "distance_between_the_minima_u½Å": {"HSE06": 1.38, "DD-r²SCAN": 1.31, "HISS": 1.24, "r²SCAN": 1.44}, "longest_move_of_an_atom_Å": {"HSE06": 0.11, "DD-r²SCAN": 0.11, "HISS": 0.1, "r²SCAN": 0.12}, "part_of_each_relaxation_energy_from_ions_beyond_the_cell_eV": 0.2, "states": [{"charge": 1, "net_spin_μB": 1, "structure_in_HSE06": "One Tc lies on a 4-fold site of Al, with 4 N at 1.90 to 2.07 Å.", "relaxation_energy_eV": {"HSE06": 0.69, "DD-r²SCAN": 0.71, "HISS": 0.74, "r²SCAN": 0.66}, "phonon_energy_meV": {"HSE06": 47, "DD-r²SCAN": 51, "HISS": 55, "r²SCAN": 43}, "Huang_Rhys_factor": {"HSE06": 12.0, "DD-r²SCAN": 12.0, "HISS": 12.0, "r²SCAN": 12.0}}, {"charge": 0, "net_spin_μB": 0, "structure_in_HSE06": "One Tc lies 0.33 Å from a 4-fold site of Al, with 4 N at 1.99 to 2.19 Å.", "relaxation_energy_eV": {"HSE06": 0.68, "DD-r²SCAN": 0.7, "HISS": 0.75, "r²SCAN": 0.65}, "phonon_energy_meV": {"HSE06": 46, "DD-r²SCAN": 50, "HISS": 54, "r²SCAN": 43}, "Huang_Rhys_factor": {"HSE06": 12.0, "DD-r²SCAN": 12.0, "HISS": 12.0, "r²SCAN": 12.0}}], "electron_capture": {"reaction": "Tc_Al(+1) + e⁻ → Tc_Al(0)", "centre": "attractive", "energy_released_eV": {"HSE06": 2.75, "DD-r²SCAN": 3.29, "HISS": 3.41, "r²SCAN": 2.5}, "barrier_on_the_curves_eV": {"DD-r²SCAN": "over 2.5", "HISS": "over 2.5"}, "Marcus's_barrier_eV": {"HSE06": 1.56, "DD-r²SCAN": 2.34, "HISS": 2.4, "r²SCAN": 1.29}, "emitted_light_eV": {"HSE06": 2.07, "DD-r²SCAN": 2.58, "HISS": 2.67, "r²SCAN": 1.85}, "its_width_at_0_K_eV": {"HSE06": 0.49, "DD-r²SCAN": 0.51, "HISS": 0.54, "r²SCAN": 0.47}, "absorbed_light_that_frees_the_carrier_eV": {"HSE06": 3.44, "DD-r²SCAN": 4.0, "HISS": 4.15, "r²SCAN": 3.16}, "doubts_on_the_cross_section": "In HSE06 the capture releases over three times its relaxation energy, where one vibration gives far too little, and other routes usually take over. An attractive centre often captures much faster through its hydrogen-like states.", "direct_multiphonon_cross_section_at_300_K_cm²": {"HSE06": "under 1e-24", "DD-r²SCAN": "under 1e-24", "HISS": "under 1e-24", "r²SCAN": 1.5e-24}, "in_HSE06": {"coupling_eV_per_u½Å": 0.012, "coupling_taken_at": "Tc_Al(+1)", "Sommerfeld_factor_at_300_K": 11.0}}, "hole_capture": {"reaction": "Tc_Al(0) + h⁺ → Tc_Al(+1)", "centre": "neutral", "energy_released_eV": {"HSE06": 2.84, "DD-r²SCAN": 3.36, "HISS": 3.2, "r²SCAN": 2.41}, "barrier_rests_on_an_extended_curve_in": "HSE06, DD-r²SCAN, HISS and r²SCAN", "Marcus's_barrier_eV": {"HSE06": 1.7, "DD-r²SCAN": 2.48, "HISS": 2.04, "r²SCAN": 1.17}, "emitted_light_eV": {"HSE06": 2.15, "DD-r²SCAN": 2.65, "HISS": 2.47, "r²SCAN": 1.75}, "its_width_at_0_K_eV": {"HSE06": 0.5, "DD-r²SCAN": 0.51, "HISS": 0.52, "r²SCAN": 0.48}, "absorbed_light_that_frees_the_carrier_eV": {"HSE06": 3.52, "DD-r²SCAN": 4.07, "HISS": 3.95, "r²SCAN": 3.06}, "doubts_on_the_cross_section": "In HSE06 the capture releases over three times its relaxation energy, where one vibration gives far too little, and other routes usually take over. The coupling along the line is very weak, as it is where symmetry forbids it, so other vibrations, or a band just past the edge, may carry the capture.", "direct_multiphonon_cross_section_at_300_K_cm²": {"HSE06": "under 1e-24", "DD-r²SCAN": "under 1e-24", "HISS": "under 1e-24", "r²SCAN": 2.6e-24}, "in_HSE06": {"coupling_eV_per_u½Å": 0.0035, "coupling_taken_at": "Tc_Al(+1)", "Sommerfeld_factor_at_300_K": 1.0}}, "agreement_between_methods": {"the_level_lies": {"in the gap's upper half": "HSE06 and DD-r²SCAN", "in the gap's lower half": "HISS and r²SCAN"}, "the_lower_barrier_on_the_curves_is": {"the hole's": "HSE06, HISS and r²SCAN", "neither, within 0.05 eV or both too high": "DD-r²SCAN"}, "the_electron's_capture_is": {"inverted": "HSE06, DD-r²SCAN, HISS and r²SCAN"}, "the_hole's_capture_is": {"inverted": "HSE06, DD-r²SCAN, HISS and r²SCAN"}, "range_of_λ_among_the_hybrids_as_percent_of_its_mean": 8}, "atoms_in_HSE06": {"orbital_that_takes_the_carrier": "By Löwdin's projections at x = 0.5 and one k-point, which can make like atoms differ, it has 77% on Tc1 (mostly d) and 6% on N1 (mostly p), and 0% on the half of the atoms that is furthest from the defect.", "bonds_and_near_distances_that_change_most_Å_from_+1_to_0": ["N4–Tc1 2.072 → 2.195", "N5–Tc1 2.753 → 2.643", "N1–Tc1 1.896 → 1.986", "Al1–N1 1.946 → 1.882", "N1–Al2 1.921 → 1.871", "Al3–N1 1.918 → 1.872"], "columns": "atom | place at x = 0, in Å from the defect's middle | move to x = 1, in Å | moments at x = 0 and 1, in μB | Bader charges likewise", "nearest_atoms": ["Tc1 | 0.00 0.00 0.00 | 0.05 0.01 -0.10 | 0.77 0.00 | 1.58 1.25", "N1 | -1.60 -0.95 -0.38 | -0.05 -0.02 -0.01 | 0.07 0.00 | -2.03 -2.17", "N2 | 0.08 1.91 -0.39 | -0.02 0.07 -0.01 | 0.03 0.00 | -2.08 -2.17", "N3 | 1.69 -0.92 -0.39 | 0.06 -0.05 -0.01 | 0.02 0.00 | -2.09 -2.17", "N4 | 0.05 0.01 2.07 | 0.00 0.00 0.02 | 0.03 0.00 | -2.14 -2.24", "N5 | 0.05 0.01 -2.75 | 0.00 0.00 0.01 | 0.00 0.00 | -2.44 -2.44", "Al1 | -1.54 -0.91 -2.33 | 0.00 0.00 0.05 | 0.01 0.00 | 2.48 2.48", "Al2 | -3.12 0.03 0.25 | 0.03 -0.02 0.00 | 0.01 0.00 | 2.48 2.48", "Al3 | -1.52 -2.75 0.25 | -0.01 0.03 0.00 | 0.01 0.00 | 2.48 2.48"]}, "curves_in_HSE06": {"columns": "x | Q in u½Å | the cell's energy in eV above its own minimum, of Tc_Al(+1) | of Tc_Al(0). Brackets mark a point that the curve leaves out, as one charge's electrons are changing their state there or before it, and a dash one that wasn't obtained.", "points": ["-2.23 | -3.09 | 2.577 | (4.695)", "-1.65 | -2.29 | 1.406 | 3.201", "-1.09 | -1.51 | 0.604 | 2.026", "-0.53 | -0.74 | 0.142 | 1.109", "0.00 | 0.00 | 0.000 | 0.479", "0.25 | 0.35 | 0.031 | 0.271", "0.50 | 0.69 | 0.124 | 0.121", "0.75 | 1.04 | 0.277 | 0.030", "1.00 | 1.38 | 0.489 | 0.000", "1.54 | 2.13 | (1.042) | 0.141", "2.11 | 2.92 | – | 0.600", "2.69 | 3.72 | – | 1.399", "3.31 | 4.57 | – | 2.598"]}, "host_crystal": {"primitive_cell_Å": ["3.1071 0.0000 0.0000", "-1.5536 2.6908 0.0000", "0.0000 0.0000 4.9789"], "supercell_matrix": [[-4, 0, 0], [1, -2, 2], [2, 5, 0]], "nearest_image_Å": 12.4, "means_over_directions_in_r²SCAN": {"optical_permittivity": 4.24, "static_permittivity": 8.23, "mean_longitudinal_optical_phonon_meV": 113}, "masses_of_one_band_and_valley_in_HSE06": {"electron": {"density_of_states": 0.3, "harmonic_mean": 0.3}, "hole": {"density_of_states": 1.6, "harmonic_mean": 0.64}}}, "run_times": ["HSE06 relaxation and search for lower electronic states in our DFT code, 3 runs (160 atoms): 37 to 77 s each on one H100.", "HSE06 in our DFT code: both charges' relaxations, the points of both curves, and the searches for lower electronic states (160 atoms): 213 s on one H100.", "HSE06 relaxation of the perfect supercell, and band edges in the primitive cell, in our DFT code (160 atoms): 16 s on one H200.", "HSE06 electron–phonon couplings with the band edges in our DFT code (160 atoms): 65 s on one H100.", "DD-r²SCAN in our DFT code: both charges' relaxations, the points of both curves, and the searches for lower electronic states (160 atoms): 305 s on one H100.", "DD-r²SCAN relaxation of the perfect supercell, and band edges in the primitive cell, in our DFT code (160 atoms): 17 s on one H200.", "HISS in our DFT code: both charges' relaxations, the points of both curves, and the searches for lower electronic states (160 atoms): 308 s on one H100.", "HISS relaxation of the perfect supercell, and band edges in the primitive cell, in our DFT code (160 atoms): 34 s on one H200.", "r²SCAN in our DFT code: both charges' relaxations, the points of both curves, and the searches for lower electronic states (160 atoms): 1,049 s on 32 vCPUs (AMD EPYC 9755).", "r²SCAN relaxation of the perfect supercell, and band edges in the primitive cell, in our DFT code (160 atoms): 12 s on one H200."]}